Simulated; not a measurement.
{"formula": "C3H2Cl3N3", "space_group": "P2_1/c", "property": "orbital make-up of the electronic states", "method": {"name": "r²SCAN+rVV10, with Löwdin's projections of the states", "program": "our DFT code", "known_error": "In our tests on 61 crystals, our DFT code and VASP agreed within 0.05 eV on a centre and 1 point on a share nine times in ten, but another choice of orbitals often changes a share by 10 to 60% of itself, and typically moves a centre by 0.1 eV, or by 0.3 for an early metal's d and 0.7 for a metal's p."}, "notes": ["Our DFT code projects the states on free atoms' orbitals, made orthogonal by Löwdin's method, and our own script averages over energy, so counts and shares are approximate.", "A shell's centre is the mean energy of the middle 80% of its filled states, over all its element's atoms, and its marks are the means around their 10% and 90% points. Its count includes its share of the bonds, so a formally empty shell has one too.", "What a shell has below the lowest energy that is counted, as in the 2s bands of N, O and F, is left out, so its count can be short.", "Energies are from the valence-band top, and states are counted down to −12 eV. A shell may have gaps between its marks, so its centre is a mean and needn't be a level. Weight in a distant band can pull a mark far out, and the centre too.", "The shares of the highest filled and the lowest empty state are means over any states that are degenerate with them. Those within 0.3 eV can differ, since a flatter band nearby can outweigh that state.", "The rest of the states lies in shells that aren't named, such as most elements' outer s, or in no orbital, as between the atoms.", "The remaining notes are on the crystal's structure and ground state.", "In a crystal of molecules, the gap in r²SCAN+rVV10 was typically 35 to 45% narrower than by G₀W₀ in our tests."], "values": {"filled_shells": {"C 2p": {"electrons_per_atom": 2.0, "centre_eV": -5.16, "lower_mark_eV": -8.9, "upper_mark_eV": -2.2}, "H 1s": {"electrons_per_atom": 0.5, "centre_eV": -7.44, "lower_mark_eV": -8.9, "upper_mark_eV": -5.1}, "N 2p": {"electrons_per_atom": 3.7, "centre_eV": -3.55, "lower_mark_eV": -8.8, "upper_mark_eV": -0.2}, "Cl 3p": {"electrons_per_atom": 5.0, "centre_eV": -2.41, "lower_mark_eV": -6.2, "upper_mark_eV": -0.9}}, "shares_within_0.3_eV_of_the_valence_band_top_percent": {"N 2p": 86, "Cl 3p": 8, "C 2p": 4, "the rest": 2}, "shares_within_0.3_eV_of_the_conduction_band_bottom_percent": {"C 2p": 44, "N 2p": 31, "Cl 3p": 16, "the rest": 9}, "shares_of_the_highest_filled_state_percent": {"N 2p": 93, "C 2p": 4, "Cl 3p": 2, "the rest": 1}, "shares_of_the_lowest_empty_state_percent": {"C 2p": 46, "N 2p": 31, "Cl 3p": 14, "the rest": 9}}, "structure": {"cell": {"a": 5.442, "b": 6.612, "c": 18.139, "beta": 101.03}, "sites": [["C", "4e", 0.0233, 0.2123, 0.3996], ["C", "4e", 0.1915, 0.6904, 0.6567], ["C", "4e", 0.1992, 0.5973, 0.9373], ["H", "4e", 0.1697, 0.0148, 0.938], ["H", "4e", 0.3503, 0.2229, 0.9722], ["N", "4e", 0.0283, 0.0145, 0.3975], ["N", "4e", 0.1871, 0.1678, 0.9404], ["N", "4e", 0.3343, 0.7195, 0.9695], ["Cl", "4e", 0.069, 0.6428, 0.7396], ["Cl", "4e", 0.2882, 0.0422, 0.1224], ["Cl", "4e", 0.4495, 0.6446, 0.1786]], "relaxed_in": "r²SCAN+rVV10", "starting_structure": "a measured one from the Crystallography Open Database"}, "ground_state": {"method": "r²SCAN+rVV10", "program": "our DFT code", "energy_above_hull_meV_per_atom": 220, "magnetic_order": "none"}, "run_times": {"this_property": ["Our DFT code, r²SCAN+rVV10 single point with density of states (44 atoms, 60 k-points, 360-point k-mesh for the density of states): 55 s on 16 vCPUs (AMD EPYC)."]}}